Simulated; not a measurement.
{"reaction": "Si(OH)3 → Si(OH)2 + OH", "what": "Loss of OH from trihydroxosilicon as a radical, in the gas", "ligands": {"OH": "hydroxo"}, "about": "Each species is calculated as one uncharged molecule in vacuum, in its lowest form found, whatever its form in a real solid, liquid or vapour. Molecules are chosen to fill series, and some have never been made.", "series": ["Loss of OH from M(OH)3 as a radical, in the gas", "Loss of X from SiX3 as a radical, in the gas", "Loss of OH from Si(OH)ₙ as a radical, in the gas"], "method": {"program": "The DFT code, in Gaussian basis sets, with all electrons and scalar relativity (X2C).", "structures": "Shapes, conformers and spins were searched with the learned potential OrbMol-v2. The lowest few of each spin were then relaxed in PBE0-D3(BJ), which also gave the harmonic vibrations. That used x2c-TZVPPall on C and H, and the energies' basis on other atoms.", "energies": "Single points on those structures, each with a search for lower electronic states, in x2c-TZVPPall (quadruple zeta from K on) with added diffuse functions, and with no counterpoise correction. Open shells are unrestricted, and so is a singlet where that lowers it. Each species has the spin that is lowest in ωB97M-V, which is the main method. ωB97M(2) is a double hybrid.", "CCSD(T)": "On restricted Hartree–Fock orbitals, in x2c-TZVPPall, plus MP2's change on going to x2c-QZVPPall with added diffuse functions. Hf to Hg instead have cc-pwCVTZ-PP and cc-pwCVQZ-PP, with core potentials. The valence is correlated, with any shells just under it, and the rest is frozen. It isn't extrapolated to a complete basis.", "thermal_terms": "An ideal gas at 1 bar, of rigid rotors with PBE0-D3(BJ)'s unscaled harmonic vibrations. The entropy of modes under about 100 cm⁻¹ is damped by Grimme's formula. Only one conformer counts, so entropies and free energies of floppy molecules are rough. All the methods share these terms, and the spin–orbit shift.", "charges_and_bond_orders": "Intrinsic charges and spin populations come from the DFT code's own form of intrinsic atomic orbitals, and bond orders are Wiberg–Mayer indices in similar orbitals.", "spin_orbit_coupling": "Only degenerate radicals' first-order lowering is counted, from their PBE0 orbitals, or for a free atom from the DFT code's built-in PBE atom."}, "check_against_measurements": "This reaction counts as unchecked, as the check had too few cases like it. On 36 measured main-group bond enthalpies (nearly all to H, halogens or alkyls, and none of them to Ga or In), ωB97M-V is off by a mean of 10 kJ/mol (3.1%), and passes the marks that were set beforehand.", "check_of_the_search": "Of 139 random reactions that were searched again, with 2.5 times the effort and other random starts, 0 of 263 species and 2 of 32 saddles came out over 4 kJ/mol lower. The largest fall in a barrier was 41 kJ/mol (13%). The reaction enthalpies moved by a mean of 0.1 kJ/mol (0.04%). That leaves out 1 whose repeat hadn't ended.", "products_less_reactants": {"enthalpy_at_298_K_kJ_per_mol": {"ωB97M-V": 314.1, "PBE0-D3(BJ)": 335.6, "r²SCAN-D4": 351.0, "ωB97M(2)": 322.1, "CCSD(T)": 328.1}, "agreement": "The 5 values agree on its sign. They span 37 kJ/mol, or 12% of ωB97M-V's.", "its_parts_kJ_per_mol": {"ωB97M-V electronic energy": 325.1, "spin–orbit shift": -0.8, "PBE0-D3(BJ) zero-point energy": -13.9, "heating to 298 K": 3.6}, "PBE0-D3(BJ)_entropy_at_298_K_J_per_mol_K": 135, "ωB97M-V_Gibbs_energy_at_1_bar_kJ_per_mol": {"298 K": 274, "500 K": 246, "700 K": 219}, "D3(BJ)_dispersion's_part_of_PBE0's_value_kJ_per_mol": 3.3}, "the_broken_bond_in_PBE0-D3(BJ)": {"ligand": "OH", "distances_Å": {"Si–O": 1.64}, "bond_order": 0.84, "relaxed_force_constant_N_per_m": 463, "ligand's_intrinsic_charge_e": -0.45, "ligand's_Bader_charge_e": -0.82, "electronic_energy_to_part_the_unrelaxed_fragments_kJ_per_mol": 374, "their_relaxation_afterwards_kJ_per_mol": {"the rest": -28, "the ligand": 0}}, "ceilings_on_the_rate": {"method": "A rough ceiling, as no path was searched: the equilibrium constant, times the rate at which the two products would rejoin if every collision of hard spheres 5 Å across did so, and at most kT/h. A barrier to rejoining, a change of spin or the need to line up makes the real rate lower, perhaps by powers of ten. It's the forward rate alone, in the high-pressure limit, so a small molecule at a reactor's pressure can be far slower, and a surface far faster. The rates aren't checked against measurements, and an error of 10 kJ/mol changes one 8-fold at 300 °C. The methods share their entropies, whose error can be tenfold too, and isn't in the spread.", "200 °C": {"log10_of_the_rate_per_s": {"ωB97M-V": -17.6, "PBE0-D3(BJ)": -19.9, "r²SCAN-D4": -21.6, "ωB97M(2)": -18.5, "CCSD(T)": -19.1}, "spread_across_methods_in_powers_of_ten": 4.1, "in_ωB97M-V": {"set_by": "the products' parting", "ΔH_kJ_per_mol": 314, "log10_of_the_prefactor_of_exp(−ΔH/RT)_per_s": 17.0}}, "300 °C": {"log10_of_the_rate_per_s": {"ωB97M-V": -11.6, "PBE0-D3(BJ)": -13.5, "r²SCAN-D4": -14.9, "ωB97M(2)": -12.3, "CCSD(T)": -12.8}, "spread_across_methods_in_powers_of_ten": 3.4, "in_ωB97M-V": {"set_by": "the products' parting", "ΔH_kJ_per_mol": 313, "log10_of_the_prefactor_of_exp(−ΔH/RT)_per_s": 16.9}}, "400 °C": {"log10_of_the_rate_per_s": {"ωB97M-V": -7.4, "PBE0-D3(BJ)": -9.0, "r²SCAN-D4": -10.2, "ωB97M(2)": -8.0, "CCSD(T)": -8.4}, "spread_across_methods_in_powers_of_ten": 2.9, "in_ωB97M-V": {"set_by": "the products' parting", "ΔH_kJ_per_mol": 312, "log10_of_the_prefactor_of_exp(−ΔH/RT)_per_s": 16.9}}}, "species": [{"species": "Si(OH)3", "name": "trihydroxosilicon", "formula": "H3O3Si", "spin": "doublet", "⟨S²⟩_in_ωB97M-V": 0.751, "starts_relaxed": {"by the learned potential": 32, "by DFT, until clearly higher": 4}, "in_PBE0-D3(BJ)": {"bonds_to_the_centre": [{"ligand": "OH", "count": 3, "distances_Å": {"Si–O": 1.64}, "bond_order": 0.84, "relaxed_force_constant_N_per_m": 463, "ligand's_intrinsic_charge_e": -0.45}], "angles_degrees": {"O–Si–O": [108]}, "centre's_charge_e": {"intrinsic": 1.36, "Bader": 2.45}, "centre's_intrinsic_spin_population": 0.73, "dipole_moment_D": 1.44, "highest_filled_level_eV": -5.88, "orbital_gap_eV": 3.86, "zero_point_energy_kJ_per_mol": 110.5, "entropy_at_298_K_J_per_mol_K": 319, "strongest_harmonic_infrared_bands_[cm⁻¹,km/mol]": [[150, 106], [259, 186], [797, 507], [949, 254], [3929, 315]], "atoms_Å": "Si 0.000 0.000 0.000; O -1.022 1.239 -0.331; H -1.596 1.535 0.376; O -0.897 -1.323 0.365; H -0.425 -2.130 0.571; O 0.868 -0.326 -1.353; H 1.438 0.368 -1.686"}}, {"species": "Si(OH)2", "name": "dihydroxosilicon", "formula": "H2O2Si", "spin": "singlet", "spins_tried": ["singlet", "triplet"], "starts_relaxed": {"by the learned potential": 38, "by DFT, until clearly higher": 7}, "in_PBE0-D3(BJ)": {"bonds_to_the_centre": [{"ligand": "OH", "count": 1, "distances_Å": {"Si–O": 1.663}, "bond_order": 0.91, "relaxed_force_constant_N_per_m": 418, "ligand's_intrinsic_charge_e": -0.45}, {"ligand": "OH", "count": 1, "distances_Å": {"Si–O": 1.642}, "bond_order": 0.96, "relaxed_force_constant_N_per_m": 460, "ligand's_intrinsic_charge_e": -0.45}], "angles_degrees": {"O–Si–O": [100]}, "centre's_charge_e": {"intrinsic": 0.9, "Bader": 1.66}, "dipole_moment_D": 1.78, "highest_filled_level_eV": -7.18, "orbital_gap_eV": 5.95, "zero_point_energy_kJ_per_mol": 74.1, "entropy_at_298_K_J_per_mol_K": 270, "strongest_harmonic_infrared_bands_[cm⁻¹,km/mol]": [[450, 178], [804, 133], [847, 213], [908, 105], [3914, 106]], "atoms_Å": "Si 0.000 0.000 0.000; O 1.494 0.307 -0.663; H 1.735 1.230 -0.756; O 0.020 -1.641 -0.035; H 0.802 -2.075 -0.391"}}, {"species": "OH", "name": "hydroxyl radical", "formula": "HO", "smiles": "[OH]", "spin": "doublet", "⟨S²⟩_in_ωB97M-V": 0.753}], "run_times": ["search over shapes, conformers and spins, with the learned potential OrbMol-v2, 3 runs (2 to 7 atoms): 14 to 33 s each on 4 vCPUs (AMD EPYC, Intel Xeon).", "PBE0-D3(BJ) relaxations and vibrations, in the DFT code, 3 runs (2 to 7 atoms): 5 to 63 s each on 4 vCPUs (AMD EPYC).", "single points in four functionals, with PBE0's charges and bond orders, in the DFT code, 3 runs (2 to 7 atoms): 8 to 45 s each on 4 vCPUs (AMD EPYC).", "CCSD(T) in a triple-zeta basis, and MP2 in a quadruple-zeta one, in the DFT code (7 atoms): 36 s on 8 vCPUs (AMD EPYC).", "CCSD(T) in a triple-zeta basis, and MP2 in a quadruple-zeta one, in the DFT code, 2 runs (2 to 5 atoms): 3 to 8 s each on 4 vCPUs (AMD EPYC).", "PBE0-D3(BJ) single points of the two unrelaxed fragments, in the DFT code (5 atoms): 7 s on 4 vCPUs (AMD EPYC)."]}